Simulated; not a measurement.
{"formula": "Nb3Fe8Ga", "space_group": "P3m1", "property": "magnetic moments under pressure", "method": {"name": "r²SCAN, from cells of slightly less and more volume with the shape and atoms relaxed, at 0 K", "program": "dft", "known_error": "In our tests of r²SCAN on three strongly magnetic metals, the net moment's fall with pressure was within 12% of the measured one in two of them, but three times too small in YFe₂, and in 29 crystals whose d ln m/d ln V was 1 or more, another meta-GGA found no magnetic order in half, and typically differed by a factor of two in the rest."}, "notes": ["The remaining notes are on the crystal's structure and ground state.", "r²SCAN puts the magnetic metals Cr, Fe and Co too low in energy beside many of their compounds, so one that has been made can seem unstable, most of all where that element is among its competing phases.", "r²SCAN can give a metal moments that are too large, or that the real one lacks, and can choose the wrong order."], "caution": "The crystal's structure or ground state is in some doubt; see the notes after the results.", "structure": {"cell": {"a": 4.852, "c": 7.876}, "sites": [["Nb", "1a", 0, 0, 0], ["Nb", "1a", 0, 0, 0.385], ["Nb", "1b", "1/3", "2/3", 0.5092], ["Fe", "1c", "2/3", "1/3", 0.4429], ["Fe", "1c", "2/3", "1/3", 0.9426], ["Fe", "3d", 0.4972, 0.5028, 0.1933], ["Fe", "3d", 0.8347, 0.1653, 0.694], ["Ga", "1b", "1/3", "2/3", 0.8847]], "relaxed_in": "r²SCAN", "starting_structure": "a calculated one, made by putting other elements into a structure from the Materials Project or the Crystallography Open Database and relaxing it with the learned potential PET-OMat"}, "values": {"log_moment_slope_with_log_volume": 1.38, "hydrostatic_bulk_modulus_GPa": 160}, "ground_state": {"method": "r²SCAN", "program": "dft", "energy_above_hull_meV_per_atom": 77, "magnetic_order": "ferrimagnetic", "kind_of_order_is_decided_in_this_method": false}, "notes_on_the_results": {"notes": ["With 2% less and more volume (steps of 0.02 in ln V), and the shape and atoms relaxed, in the same magnetic order, the pressure changes by +3.34 and −3.04 GPa, which is a bulk modulus of 160 GPa. Each 1% of volume changes a by 0.33% and c by 0.33%.", "The integral of the spin density's size, which is 1.94 μB per atom, changes by −2.80% when squeezed and by +2.73% when stretched, so d ln m/d ln V is 1.38. The net moment changes by −0.342 and +0.341 μB per formula unit.", "The remaining notes are on the crystal's structure and ground state.", "Another structure of this formula, one from Alexandria in space group R3m, lies 15 meV per atom below the crystal.", "The magnetic order is undecided, since the lowest states are too close to rank with confidence."]}, "run_times": {"this_property": ["r²SCAN relaxation in a fixed cell, 5 runs (12 atoms, 700 k-points, spin-polarised): from 28 s (2 steps) to 81 s (3 steps) on 16 vCPUs, summing to 4.2 min."]}}